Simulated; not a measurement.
{"formula": "CrFe2Pd6", "space_group": "Fmmm", "property": "electric field gradients and quadrupole couplings", "method": {"name": "r²SCAN", "program": "our DFT code", "known_error": "In our tests on 74 crystals, none a known magnet or with a U, 83 quadrupole couplings lay typically 10% from the measured ones, but small ones can be far off, and in four salts with nearly degenerate d orbitals Fe's Mössbauer splittings were mostly 1.6 to 3 times too large."}, "notes": ["The gradients are for atoms at rest. Vzz is the tensor's principal value of largest size. A coupling is the size of eQVzz/h, for the isotope's tabulated quadrupole moment Q (Stone, IAEA, INDC(NDS)-0833, 2021). A site's number counts its element's sites in the structure's order.", "The gradients are those of the magnetic state, whose order, uneven filling of the orbitals or slight distortion can give a site a gradient or an asymmetry that the structure's symmetry forbids. Where it makes a site's atoms differ, the largest is given. An NQR line leaves out the hyperfine field of that order, which would split it.", "The remaining notes are on the crystal's structure and ground state.", "r²SCAN can give a metal moments that are too large, or that the real one lacks, and can choose the wrong order."], "caution": "Some of these results are doubtful; see the notes after them.", "values": {"sites": {"Cr": {"Vzz_1e21_V_per_m2": -0.75, "asymmetry": 0.07, "Vzz_axis": "along b", "isotope": "53Cr", "quadrupole_coupling_size_MHz": 2.7, "highest_NQR_line_MHz": 1.35}, "Fe": {"Vzz_1e21_V_per_m2": -0.59, "asymmetry": 1.0}, "Pd1": {"Vzz_1e21_V_per_m2": 2.75, "asymmetry": 0.57, "isotope": "105Pd", "quadrupole_coupling_size_MHz": 43.9, "highest_NQR_line_MHz": 12.5}, "Pd2": {"Vzz_1e21_V_per_m2": 2.4, "asymmetry": 0.43, "isotope": "105Pd", "quadrupole_coupling_size_MHz": 38.4, "highest_NQR_line_MHz": 11.1}}}, "structure": {"cell": {"a": 3.975, "b": 10.888, "c": 11.93}, "sites": [["Cr", "4a", 0, 0, 0], ["Fe", "8i", 0, 0, 0.3388], ["Pd", "8h", 0, 0.3391, 0], ["Pd", "16m", 0, 0.1546, 0.1692]], "relaxed_in": "r²SCAN", "starting_structure": "a calculated one from the Alexandria database"}, "ground_state": {"method": "r²SCAN", "program": "our DFT code", "energy_above_hull_meV_per_atom": 0, "magnetic_order": "ferrimagnetic"}, "notes_on_the_results": {"notes": ["By Löwdin's projections, Cr's d orbitals hold 4.91 electrons, and dxy + dx²−y² − (dxz + dyz)/2 − dz² is −0.01, with z along the axis of Vzz. These counts move charge from anions to cations, so they compare only between sites with like neighbours, and to about 0.03 electron. A positive imbalance makes Vzz more positive, but uneven p orbitals, which aren't counted, often outweigh it.", "The gradient at Pd1 and Pd2 is what is left of large parts that cancel. In our repeats of gradients over 0.3 × 10²¹ V/m² that passed our other checks, our DFT code's and VASP's sizes differed by over a quarter at 3 of 36 sites of Pd and 12 of 55 of Pt.", "At Fe, Pd1 and Pd2, a coarser mesh of k-points may change the gradient by up to a quarter, or by 0.04 × 10²¹ V/m² where it is small.", "Where the asymmetry is near 1, Vzz's sign and axis say little."]}, "run_times": {"this_property": ["Our DFT code, r²SCAN single point with electric field gradients, 2 runs (9 atoms, spin-polarised): 78 s (1,536 k-points) and 2.8 min (3,000 k-points) on 16 vCPUs (AMD EPYC).", "Our DFT code, r²SCAN single point (9 atoms, 648 k-points, spin-polarised): 60 s on 16 vCPUs (AMD EPYC).", "Together these used 81 vCPU-minutes."]}}